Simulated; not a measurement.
{"formula": "Ba2NdBiO6", "space_group": "C2/m", "property": "surface energy and band edges", "of": {"face": "(0 0 1)", "terminations": ["O, with Nd at 0.97 Å beneath it as cut", "Ba, with 2 O at 0.23 Å beneath it as cut"]}, "method": {"name": "r²SCAN on a slab", "program": "our DFT code"}, "notes": ["The cut breaks 9.1 Ba–O (2.71 to 3.12 Å), 6.1 Nd–O (2.33 Å) and 3.0 Bi–O (2.11 Å) bonds per nm², besides 12.2 Ba–O (3.40 Å) contacts, for the two new faces together.", "The slab's two sides differ, so its energy and stress are their means, and any pair of numbers is in the order of the terminations.", "The slab is bare and stoichiometric. A learned potential (PET-OMat) chose its cut.", "The values leave out spin–orbit coupling.", "The remaining notes are on the crystal's structure and ground state.", "Nd is calculated as trivalent, with its 4f electrons held in the core, so their moment and levels are left out. Its PAW file is pslibrary's, regenerated with an added f projector that was set by agreement with VASP.", "The gap in r²SCAN is usually too narrow, but the 4f levels that are left out, above all Pr's and Tb's, can really lie inside a wide gap, and make the real one narrower still.", "The ground state's values with spin–orbit coupling are our DFT code's without it, plus the changes that VASP finds in r²SCAN, since our DFT code can't add it with our PAW files that hold 4f electrons in the core."], "caution": "Some of these results are doubtful; see the notes after them.", "structure": {"cell": {"a": 10.659, "b": 6.169, "c": 6.222, "beta": 125.24}, "sites": [["Ba", "4i", 0.2481, 0, 0.7413], ["Nd", "2a", 0, 0, 0], ["Bi", "2d", 0, 0.5, 0.5], ["O", "4i", 0.2638, 0, 0.1918], ["O", "8j", 0.0395, 0.2604, 0.3042]], "relaxed_in": "r²SCAN", "starting_structure": "a calculated one from the Materials Project", "slab": {"atoms": 40, "thickness_A": 20.3, "surface_cell": {"a": 6.16, "b": 6.16, "gamma": 119.9}}}, "values": {"mean_surface_energy_J_per_m2": null, "ionisation_energy_eV": null, "electron_affinity_eV": null}, "ground_state": {"method": "r²SCAN", "program": "our DFT code", "energy_above_hull_meV_per_atom": 0, "magnetic_order_without_4f_moments": "none"}, "notes_on_the_results": {"notes": ["As cut, the slab has an electric field inside, from a polar cut or from charge that passes between its sides, and it wasn't relaxed. Another termination of this face needn't have one. Such a field tilts a slab's levels, and makes its energy depend on its thickness. So its figures are unreliable, and none is given as a value."], "on_the_method": {"known_error": "None applies, since it gives no value."}}, "run_times": {"this_property": ["The learned potential PET-OMat, first guess at the structure, which DFT may not use (10 atoms): 8 s on 4 vCPUs (AMD EPYC).", "The learned potential PET-OMat, screening and relaxations of candidate slabs, 3 runs (at most 128 atoms): from 99 s (1 face) to 8.0 min (12 faces) on 16 vCPUs (AMD EPYC), summing to 11 min.", "Our DFT code, r²SCAN single point, 18 runs: from 10 s (20 atoms, 54 k-points) to 10 min (100 atoms, 49 k-points, cell with vacuum) on 16 vCPUs (AMD EPYC), summing to 21 min.", "Our DFT code, r²SCAN single point, 6 runs: from 10 s (10 atoms, 80 k-points) to 22 s (30 atoms, 4 k-points, cell with vacuum) on 4 vCPUs (AMD EPYC), summing to 98 s.", "Our DFT code, r²SCAN relaxation in a fixed cell, 8 runs (cell with vacuum): from 20 s (30 atoms, 9 k-points, 6 steps) to 88 s (60 atoms, 6 k-points, 14 steps) on 16 vCPUs (AMD EPYC), summing to 6.4 min.", "Our DFT code, r²SCAN single point with band energies, 4 runs (cell with vacuum): from 53 s (50 atoms, 16 k-points, bands at 16 k-points) to 85 s (80 atoms, 8 k-points, bands at 17 k-points) on 16 vCPUs (AMD EPYC), summing to 4.7 min.", "Our DFT code, r²SCAN single point with band energies, 2 runs (10 atoms, bands at 1 k-point): 9 s (60 k-points) and 9 s (48 k-points) on 4 vCPUs (AMD EPYC).", "Our DFT code, HSE06 single point with band energies (10 atoms, 60 k-points, bands at 5 k-points): 79 s on 16 vCPUs (AMD EPYC).", "Our DFT code, HSE06 single point, 3 runs (4 k-points, cell with vacuum): from 5.4 min (30 atoms) to 1.8 h (60 atoms) on 16 vCPUs (AMD EPYC), summing to 2.0 h.", "Together these used 44 vCPU-hours.", "These runs were for 6 cuts of its faces together."]}}